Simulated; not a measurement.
{"formula": "K2BaPuF8", "space_group": "I-4m2", "property": "electric field gradients and quadrupole couplings", "method": {"name": "r²SCAN+U (U = 1 eV on Pu)", "program": "dft", "known_error": "In our tests on 74 crystals, none a known magnet or with a U, 83 quadrupole couplings lay typically 10% from the measured ones, but small ones can be far off, and in four salts with nearly degenerate d orbitals Fe's Mössbauer splittings were mostly 1.6 to 3 times too large."}, "notes": ["The gradients are for atoms at rest. Vzz is the tensor's principal value of largest size. A coupling is the size of eQVzz/h, for the isotope's tabulated quadrupole moment Q (Stone, IAEA, INDC(NDS)-0833, 2021). A site's number counts its element's sites in the structure's order.", "Spin–orbit coupling is left out, which can move the gradients at and beside Pu. In our tests it moved some heavy elements' by next to nothing, and Bi's in Bi₂Se₃ by over half.", "The remaining notes are on the crystal's structure and ground state.", "With spin–orbit coupling a gap in r²SCAN+U is usually too narrow, so it needn't be nearer the real one than the gap without.", "r²SCAN+U can choose the wrong magnetic order, or give one to a crystal that really has none."], "caution": "The crystal's structure or ground state is in some doubt; see the notes after the results.", "structure": {"cell": {"a": 5.984, "c": 11.716}, "sites": [["K", "2a", 0, 0, 0], ["K", "2c", 0, 0.5, 0.25], ["Ba", "2b", 0, 0, 0.5], ["Pu", "2d", 0, 0.5, 0.75], ["F", "16j", 0.2175, 0.2784, 0.6371]], "relaxed_in": "r²SCAN+U (U = 1 eV on Pu)", "starting_structure": "a calculated one from the Alexandria database"}, "values": {"sites": {"K1": {"Vzz_1e21_V_per_m2": -0.88, "asymmetry": 0.43, "Vzz_axis": "along c", "isotope": "39K", "quadrupole_coupling_size_MHz": 1.28, "highest_NQR_line_MHz": 0.659}, "K2": {"Vzz_1e21_V_per_m2": 2.21, "asymmetry": 0.02, "Vzz_axis": "at 66° to its shortest bond (to F)", "isotope": "39K", "quadrupole_coupling_size_MHz": 3.22, "highest_NQR_line_MHz": 1.61}, "Ba": {"Vzz_1e21_V_per_m2": -4.66, "asymmetry": 0.48, "isotope": "137Ba", "quadrupole_coupling_size_MHz": 26.6, "highest_NQR_line_MHz": 13.8}, "Pu": {"Vzz_1e21_V_per_m2": null}, "F": {"Vzz_1e21_V_per_m2": 5.22, "asymmetry": 0.04}}}, "ground_state": {"method": "r²SCAN+U", "program": "dft", "energy_above_hull_meV_per_atom": 1, "magnetic_order": "ferromagnetic", "kind_of_order_is_decided_in_this_method": false}, "notes_on_the_results": {"notes": ["In 10²¹ V/m², Vzz comes out as +9.33 (asymmetry 0.19) at Pu. That isn't given as a value, since the f shell may be partly filled, and this calculation can't be relied on for which of its orbitals are filled.", "The gradients are those of the magnetic state, whose order, uneven filling of the orbitals or slight distortion can give a site a gradient or an asymmetry that the structure's symmetry forbids. Where it makes a site's atoms differ, the largest is given. Vzz runs from +3.05 to +5.22 at F. An NQR line leaves out the hyperfine field of that order, which would split it.", "The remaining notes are on the crystal's structure and ground state.", "The ground state's moments on plutonium are the spins alone, without the orbital moments that spin–orbit coupling brings. The real moments on plutonium, and their order, may be quite different, or they may vanish.", "The magnetic order is undecided, since the lowest states are too close to rank with confidence.", "An order of the f orbitals shifts atoms by up to 0.03 Å, which is averaged out in the structure that is given.", "The electrons with a U may settle in several states, and this is the lowest that a search found in this cell."]}, "run_times": {"this_property": ["r²SCAN+U single point with electric field gradients (12 atoms, 200 k-points, spin-polarised): 61 s on 16 vCPUs (Intel Xeon)."]}}